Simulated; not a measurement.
{"formula": "Mg2H3F", "space_group": "Cmcm", "property": "refractive index and optical absorption", "method": {"name": "r²SCAN by independent particles, moved to HSE06's gap, without excitons, local fields, phonons or spin–orbit coupling", "program": "dft", "known_error": "In our tests on 54 crystals with direct gaps over 1.2 eV, it missed the refractive index measured below the gap by 3% on average, while Abbe numbers were about a quarter too high, and absorption near the edge was often only half the measured."}, "notes": ["The onsets rest on HSE06's gap, which is too narrow in such halides, and leave out excitons, which lower a real edge and so take back part of that error. In our tests on five, that gap lay from 1.5 eV under the measured edge of absorption to 0.3 above it.", "Coordinates of k are in the reciprocal axes of the conventional cell.", "The remaining notes are on the crystal's structure and ground state.", "The gap in r²SCAN is typically 20 to 30% too narrow, by our tests."], "structure": {"cell": {"a": 6.349, "b": 6.468, "c": 6.038}, "sites": [["Mg", "4a", 0, 0, 0], ["Mg", "4c", 0, 0.4941, 0.25], ["H", "4c", 0, 0.1949, 0.25], ["H", "8e", 0.3047, 0, 0], ["F", "4c", 0, 0.8005, 0.25]], "relaxed_in": "r²SCAN", "starting_structure": "a calculated one from the Alexandria database"}, "values": {"refractive_index_at_long_wavelengths": 1.68, "electronic_permittivity": 2.81, "refractive_index_at_589_nm": 1.71, "refractive_index_at_589_nm_by_polarisation": {"along a": 1.73, "along b": 1.66, "along c": 1.72}, "birefringence_at_long_wavelengths": 0.062, "birefringence_at_589_nm": 0.069, "abbe_number": 33, "onset_of_direct_absorption_at_1_per_μm_eV": 6.11, "onset_above_band_gap_eV": 0.75, "onset_of_direct_absorption_at_10_per_μm_eV": 6.7, "direct_absorption_at_589_nm_per_μm": 0, "efficiency_of_an_ideal_solar_cell_0.5_μm_thick_by_direct_absorption_percent": 0.0}, "ground_state": {"method": "r²SCAN", "program": "dft", "energy_above_hull_meV_per_atom": 20, "magnetic_order": "none"}, "notes_on_the_results": {"notes": ["Every transition is moved up by 0.57 eV, which makes the least direct gap 5.69 eV, as in HSE06. The band gap in HSE06 is 5.36 eV, and without phonons nothing is absorbed between the two.", "The transition across r²SCAN's least direct gap, at a point near k = (0.38, 0, 0), is weak: its Kane energy 2|p|²/m is 0.03 eV, as a mean over polarisations (0.00 along a, 0.08 along b and 0.00 along c). The first transition at that point whose mean Kane energy is 1 eV or more lies 1.46 eV higher.", "Direct absorption that is under 1 per μm, but can still matter in a thick piece, begins at the least direct gap of 5.69 eV.", "Some polarisation reaches 1 per μm at 6.07 eV, and at 6.19 eV all of them do, a spread of 0.12 eV. By axis, it is first reached at 6.07 eV along a, 6.18 eV along b and 6.18 eV along c.", "Up to 13 eV, the mean ε₂, smoothed by 0.1 eV, has a peak of 8.6 at 8.0 eV."]}, "run_times": {"this_property": ["HSE06 single point with band energies (12 atoms, 45 k-points, bands at 8 k-points): 5 s on 16 vCPUs (AMD EPYC).", "r²SCAN single point with independent-particle optics (12 atoms, 144 k-points, 36-point k-mesh for the optics, 61 bands, k·p interpolation between the k-points): 37 s on 4 vCPUs (Intel Xeon).", "r²SCAN single point with independent-particle optics (12 atoms, 144 k-points, 1 k-point for the optics, 21 empty bands): 11 s on 4 vCPUs (Intel Xeon).", "Together these used 4.5 vCPU-minutes."]}}